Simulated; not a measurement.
{"formula": "K3Na2LiTeO6", "space_group": "Cc", "property": "band gap", "method": {"name": "HSE06, without phonons or spin–orbit coupling, but for the values that name the coupling", "program": "dft"}, "notes": ["The change that spin–orbit coupling makes to the gap is from HSE06 made self-consistent with it.", "Coordinates of k are in the reciprocal axes of the conventional cell."], "structure": {"cell": {"a": 9.238, "b": 11.909, "c": 6.761, "beta": 93.7}, "sites": [["K", "4a", 0, 0.0167, 0], ["K", "4a", 0.1476, 0.4598, 0.5343], ["K", "4a", 0.3294, 0.0485, 0.3464], ["Na", "4a", 0.0476, 0.2709, 0.8826], ["Na", "4a", 0.2443, 0.2854, 0.1854], ["Li", "4a", 0.1368, 0.2196, 0.5323], ["Te", "4a", 0.3892, 0.2426, 0.781], ["O", "4a", 0.0025, 0.3799, 0.1805], ["O", "4a", 0.0637, 0.1627, 0.2823], ["O", "4a", 0.2136, 0.1473, 0.7699], ["O", "4a", 0.2771, 0.3673, 0.878], ["O", "4a", 0.3323, 0.2874, 0.507], ["O", "4a", 0.4469, 0.1996, 0.0552]], "relaxed_in": "r²SCAN", "starting_structure": "a measured one from the Crystallography Open Database"}, "values": {"band_gap_eV": 4.15, "gap_type": "indirect, but nearly direct", "valence_top_at": "zone-boundary point k = (0, 1, 0)", "conduction_bottom_at": "Γ", "least_direct_gap_eV": 4.18, "least_direct_gap_at": "Γ", "band_gap_with_spin_orbit_eV": 4.16, "least_direct_gap_with_spin_orbit_eV": 4.18}, "ground_state": {"method": "r²SCAN", "program": "dft", "energy_above_hull_meV_per_atom": 0, "band_gap_eV": 3.11, "band_gap_with_spin_orbit_eV": 3.11, "magnetic_order": "none"}, "notes_on_the_results": {"on_the_method": {"known_error": "In our tests on crystals other than halides to which it gave 4 to 6 eV, HSE06 missed 14 measured band gaps by 0.4 eV on average, nearly always too narrow, and 28 edges of absorption by as much, either way."}}, "run_times": {"this_property": ["HSE06 single point with band energies (26 atoms, 16 k-points, bands at 2 k-points): 49 s on 16 vCPUs (AMD EPYC).", "HSE06 single point (26 atoms, 12 k-points): 24 s on 16 vCPUs (AMD EPYC).", "HSE06+SOC single point (26 atoms, 12 k-points): 2.6 min on 16 vCPUs (AMD EPYC).", "Together these used 62 vCPU-minutes."]}}